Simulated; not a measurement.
{"material": "amorphous B₀.₉Si₀.₁O₁.₁₃N₀.₂₈ on GaAs", "family": "amorphous insulators on silicon, germanium and other cubic channels", "design": {"channel": "GaAs", "host": "B", "guest": "Si", "share": 0.1, "nitrogen": 0.2}, "what": "band alignment of amorphous B₀.₉Si₀.₁O₁.₁₃N₀.₂₈ and GaAs(001), as the mean of 10 stacks", "method": "A stack is periodic, with two abrupt interfaces on GaAs(001), and has no native oxide, interlayer, hydrogen or fixed charge. Both of the channel's faces end in Ga. The insulator has just enough extra anions to take the electrons of the faces' cut bonds. The insulator was melted and quenched between the faces by the learned potential PET-MAD, with every mass set to 25 u, under restraints that keep the channel whole, its back bonds free of anions, the anions apart and the film unpolarised. Then r²SCAN relaxed it for up to about eight steps at one k-point, with the channel's inner planes held, and lined up the two sides by the potentials at their atoms. The insulator's edges are medians over 6 cells of the glass alone, which PET-MAD quenched and r²SCAN relaxed. They are from PBE0 with 1/ε∞ of exact exchange, in one snapshot of PET-MAD's zero-point and 300 K vibrations. The channel's edges are HSE06's at r²SCAN's lattice, with the valence edge raised as spin–orbit coupling raises r²SCAN's. The code is our DFT code, but for the channel's lattice and spin–orbit shift and the glass's ε∞, which are VASP's. The optical permittivity is from r²SCAN in VASP.", "check_against_measurements": {"summary": "This method failed its check, against internal photoemission from one group on 12 channels and photoemission from seven groups on silicon. Between channels, a change in the insulator's conduction edge over the channel's valence edge was 0.68 eV off (root mean square), where 0.5 was allowed and predicting no change gives 0.70. A change of insulator was 0.69 eV off for electrons, against 0.64, and 0.87 for holes, against 0.92. Without silica, both were about twice as far off as predicting no change. Against internal photoemission, the conduction edges of insulators other than silica lay 0.5 eV too low on silicon, on average, and 0.5 eV too high on germanium. Barriers for holes were 0.7 eV too high on average, and Al₂O₃'s and HfO₂'s on silicon 0.9 to 2.3 eV too high. Nine of the alloy channels weren't compared, SiGe among them. The channel's gap, which the barrier for electrons subtracts, is unchecked, as are the density, the permittivity and the bonds.", "properties": {}}, "caveats": ["The potential feels no long-range field, and it sets where the ions near the interface end up, and so the interface's dipole. Melting eight pairs again in r²SCAN moved their mean barriers by up to 0.7 eV, and the standard errors leave that out.", "A stack has a gap if r²SCAN gives it over 0.3 eV at its one k-point. The others are averaged in, and the mean is unsound if they are the majority.", "By our own rule, a cell is partly crystallised if its cations' strongest Bragg peak is over half a perfect crystal's. Glassy ones have 0.15 to 0.4 of it, and some lie between.", "The hybrid's gaps of these glasses can miss those of real films by about 2 eV either way. Silica's is 9.9 eV against a measured 8.9 (Afanas'ev and Stesmans, 2000)."], "percent_of_stacks_with_a_gap": 50.0, "channel_gap_ev": 1.231, "values": {"electron_barrier_ev": 4.217, "hole_barrier_ev": 3.019, "insulator_gap_ev": 8.468, "density_g_cm3": 1.644, "optical_permittivity": 2.157}, "standard_errors_of_sampling": {"electron_barrier_ev": 0.159, "hole_barrier_ev": 0.155, "insulator_gap_ev": 0.069, "density_g_cm3": 0.028, "optical_permittivity": 0.023}, "standard_deviation_between_stacks_ev": 0.446, "with_the_glass_edges_from": {"r2scan": {"electron_barrier_ev": 3.341, "hole_barrier_ev": 0.858}, "hse06": {"electron_barrier_ev": 3.439, "hole_barrier_ev": 1.54}, "dielectric_dependent_pbe0_at_rest": {"electron_barrier_ev": 4.412, "hole_barrier_ev": 3.219}}, "partly_crystallised_but_counted_with_the_rest": {"stacks": "0 of 10", "cells_of_the_glass": "0 of 6"}, "definitions": "The barrier for holes is the channel's valence edge less the insulator's, and that for electrons is the insulator's conduction edge less the channel's. By our own rule, the glass's valence edge passes over one filled level for every 20 anions, which in oxides usually puts it 0.2 to 0.7 eV under the highest, and with nitrogen can put it further. Its conduction edge passes over up to as many empty levels that are spread over fewer than ten atoms.", "run_times": ["r²SCAN and HSE06 on the channel's crystal in our DFT code (8 atoms): 46 s on 16 vCPUs (Intel Xeon).", "melt, quench and vibrations of the glass with PET-MAD, 6 runs (135 atoms): 2,641 to 3,472 s each on 4 vCPUs (AMD EPYC).", "r²SCAN relaxation of the glass in our DFT code, 6 runs (135 atoms): 165 to 1,477 s each on 16 vCPUs (AMD EPYC, Intel Xeon).", "levels of the glass in our DFT code, once with HSE06 and twice with dielectric-dependent PBE0, 6 runs (135 atoms): 257 to 889 s each on 16 vCPUs (AMD EPYC, Intel Xeon).", "melt and quench of the insulator on the channel with PET-MAD, 10 runs (270 atoms): 627 to 1,609 s each on 16 vCPUs (AMD EPYC, Intel Xeon).", "r²SCAN relaxation of the stack in our DFT code, 10 runs (270 atoms): 295 to 1,028 s each on 16 vCPUs (AMD EPYC, Intel Xeon)."]}